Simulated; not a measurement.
{"formula": "PuCdSb2", "space_group": "P4/nmm", "property": "Mössbauer parameters", "of": {"nucleus": "121Sb"}, "method": {"name": "r²SCAN+rVV10", "program": "dft", "known_error": "In our tests its isomer shifts missed 16 measured ones by 0.5 mm/s on average, and its quadrupole couplings missed 83 measured ones of various elements, three of them Sb's, by 10% in the median."}, "notes": ["The parameters are for atoms at rest. Velocities are for the γ ray of 37.13 keV. The coupling is eQVzz, for the ground level's tabulated quadrupole moment Q of −543 mb (Stone, IAEA, INDC(NDS)-0833, 2021). A site's number counts its element's sites in the structure's order.", "The hyperfine field rests on the calculated magnetic order, leaves out its orbital and dipolar parts, and isn't given as a value. At Sb in Pd₂MnSb it was 15% too large (Phys. Rev. C 13, OSTI 7362589).", "The isomer shift is against InSb, from the density at the nucleus by a straight line that is fitted to the measured shifts of 16 sites. In our tests that line put InSb itself at +0.47 mm/s, and not at zero. How well it ranks similar crystals hasn't been tested.", "Spin–orbit coupling is left out, which can move the gradients at and beside Pu and Sb. In our tests it moved some heavy elements' by next to nothing, and Bi's in Bi₂Se₃ by over half.", "The gradients are those of the magnetic state, whose order, uneven filling of the orbitals or slight distortion can give a site a gradient or an asymmetry that the structure's symmetry forbids.", "The remaining notes are on the crystal's structure and ground state.", "A partly filled 5f shell has several states in r²SCAN, and a calculation can end in one that is up to 0.1 eV per atom above the lowest, with another gap and another ranking of the magnetic orders. In our tests, r²SCAN's volumes for metals with moments on plutonium ran from 6% too small to 10% too large.", "The ground state's moments on plutonium are the spins alone, without the orbital moments that spin–orbit coupling brings. The real moments on plutonium, and their order, may be quite different, and in many such metals they vanish.", "DFT can miss strong correlation in the 5f bands of plutonium, so the real states at the Fermi level may be quite different.", "r²SCAN+rVV10 can give a metal moments that are too large, or that the real one lacks, and can choose the wrong order."], "caution": "The crystal's structure or ground state is in some doubt; see the notes after the results.", "values": {"sites": {"Sb1": {"isomer_shift_mm_per_s": -0.98, "quadrupole_coupling_mm_per_s": 14.49, "Vzz_1e21_V_per_m2": -33.1, "asymmetry": 0, "Vzz_axis": "along c", "contact_hyperfine_field_T": null}, "Sb2": {"isomer_shift_mm_per_s": -0.4, "quadrupole_coupling_mm_per_s": -11.58, "Vzz_1e21_V_per_m2": 26.4, "asymmetry": 0, "Vzz_axis": "along c", "contact_hyperfine_field_T": null}}, "mean_isomer_shift_mm_per_s": -0.69}, "structure": {"origin_choice": 2, "cell": {"a": 4.417, "c": 10.53}, "sites": [["Pu", "2c", 0.25, 0.25, 0.2699], ["Cd", "2a", 0.75, 0.25, 0], ["Sb", "2b", 0.75, 0.25, 0.5], ["Sb", "2c", 0.25, 0.25, 0.8051]], "relaxed_in": "r²SCAN+rVV10", "starting_structure": "a calculated one from the Alexandria database"}, "ground_state": {"method": "r²SCAN+rVV10", "program": "dft", "energy_above_hull_meV_per_atom": 0, "magnetic_order": "antiferromagnetic"}, "notes_on_the_results": {"notes": ["At Sb1 the calculation gives a contact hyperfine field of zero.", "At Sb2 the calculation gives a contact hyperfine field of size 23.0 T.", "By Löwdin's projections, Sb1's valence shell holds 1.57 s and 3.26 p electrons, of which the p orbital along the axis of Vzz holds 1.29 electrons, and the two across it 0.98 each on average; Sb2's valence shell holds 1.55 s and 3.75 p electrons, of which the p orbital along the axis of Vzz holds 1.17 electrons, and the two across it 1.29 each on average. These counts move charge from anions to cations, so they compare only between sites with like neighbours, and to about 0.03 electron. In our tests such counts followed large changes of a gradient, but not always those of about 10%. In a few test crystals an s electron was worth about −19 mm/s of shift, and a p electron +1.", "The remaining notes are on the crystal's structure and ground state.", "Spin–orbit coupling takes the ground state's density of states at the Fermi level from 0.57 to 1.00 per eV per atom. So large a change may come from a sharp peak, and is then unreliable."]}, "run_times": {"this_property": ["r²SCAN+rVV10 single point with electric field gradients, 2 runs (16 atoms, spin-polarised): 58 s (484 k-points) and 71 s (256 k-points) on 16 vCPUs (Intel Xeon).", "r²SCAN+rVV10 single point (16 atoms, 256 k-points, spin-polarised): 76 s on 16 vCPUs (Intel Xeon).", "Together these used 55 vCPU-minutes."]}}